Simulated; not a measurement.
{"formula": "TiVS3", "space_group": "R-3", "property": "orbital make-up of the electronic states", "method": {"name": "r²SCAN, with Löwdin's projections of the states", "program": "our DFT code", "known_error": "In our tests on 61 crystals, our DFT code and VASP agreed within 0.05 eV on a centre and 1 point on a share nine times in ten, but another choice of orbitals often changes a share by 10 to 60% of itself, and typically moves a centre by 0.1 eV, or by 0.3 for an early metal's d and 0.7 for a metal's p."}, "notes": ["Our DFT code projects the states on free atoms' orbitals, made orthogonal by Löwdin's method, and our own script averages over energy, so counts and shares are approximate.", "A shell's centre is the mean energy of the middle 80% of its filled states, over all its element's atoms, and its marks are the means around their 10% and 90% points. Its count includes its share of the bonds, so a formally empty shell has one too.", "Energies are from the valence-band top, and states are counted down to −17 eV. A shell may have gaps between its marks, so its centre is a mean and needn't be a level. Weight in a distant band can pull a mark far out, and the centre too.", "The shares of the highest filled and the lowest empty state are means over any states that are degenerate with them. Those within 0.3 eV can differ, since a flatter band nearby can outweigh that state.", "The rest of the states lies in shells that aren't named, such as most elements' outer s, or in no orbital, as between the atoms. Most metals' empty p shells aren't projected on, so their neighbours' counts and shares take in part of that weight.", "The remaining notes are on the crystal's structure and ground state.", "r²SCAN can choose the wrong magnetic order, or give one to a crystal that really has none."], "caution": "The crystal's structure or ground state is in some doubt; see the notes after the results.", "structure": {"cell": {"a": 6.048, "c": 16.766}, "sites": [["Ti", "6c", 0, 0, 0.1651], ["V", "6c", 0, 0, 0.3384], ["S", "18f", 0.0039, 0.327, 0.7503]], "relaxed_in": "r²SCAN", "starting_structure": "a calculated one from the Alexandria database"}, "values": {"filled_shells": {"Ti 3d": {"electrons_per_atom": 2.6, "centre_eV": -3.43, "lower_mark_eV": null, "upper_mark_eV": -0.6}, "V 3d": {"electrons_per_atom": 3.8, "centre_eV": -1.81, "lower_mark_eV": -5.4, "upper_mark_eV": -0.3}, "S 3p": {"electrons_per_atom": 4.7, "centre_eV": -3.74, "lower_mark_eV": -5.6, "upper_mark_eV": -1.8}}, "shares_within_0.3_eV_of_the_valence_band_top_percent": {"V 3d": 59, "S 3p": 25, "Ti 3d": 13, "the rest": 3}, "shares_within_0.3_eV_of_the_conduction_band_bottom_percent": {"Ti 3d": 69, "V 3d": 17, "S 3p": 9, "the rest": 5}, "shares_of_the_highest_filled_state_percent": {"V 3d": 64, "S 3p": 30, "Ti 3d": 4, "the rest": 2}, "shares_of_the_lowest_empty_state_percent": {"Ti 3d": 68, "V 3d": 23, "S 3p": 4, "the rest": 5}}, "ground_state": {"method": "r²SCAN", "program": "our DFT code", "energy_above_hull_meV_per_atom": 39, "magnetic_order": "antiferromagnetic"}, "notes_on_the_results": {"notes": ["Part of Ti 3d lies far down, among the s bands, which pull its lower mark down to −8.2 eV, so that isn't given as a value.", "The remaining notes are on the crystal's structure and ground state.", "The crystal's relaxation began in space group P-1 with 10 atoms in the primitive cell, and ended within 0.03 Å of the higher symmetry of space group R-3.", "Calculated moments can open a gap as narrow as this crystal's in one that is really a metal, as r²SCAN's do in TaSe₂, though a real gap may also be wider."]}, "run_times": {"this_property": ["Our DFT code, r²SCAN single point with density of states (20 atoms, 108 k-points, 605-point k-mesh for the density of states, spin-polarised): 2.7 min on 16 vCPUs (AMD EPYC)."]}}